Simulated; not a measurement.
{"formula": "Sr2MgGa2As4", "space_group": "C2/m", "property": "relaxed structure and formation energy", "method": {"name": "r²SCAN", "program": "dft", "known_error": "On compounds other than oxides and halides in our tests, it missed measured formation enthalpies by 0.06 eV per atom and volumes by 1.6% on average. Its competing phases and elements may have used any of our builds. Put on one zero, their energies agreed within 0.13 meV per atom in nine of ten, but about one magnetic run in fifty ended in another state."}, "notes": ["A learned potential took the relaxation's first steps, and DFT finished it. No distortion of lower symmetry was looked for, except any that an order of spins or orbitals brings, so the crystal may be unstable against one.", "The hull is built from a list of measured and predicted phases of these elements, in the same method. Most of those were relaxed by a learned potential and then loosely by DFT, which in a few left the potential's cell as it was.", "A label such as As1 counts that element's sites, in the structure's order.", "Our list of phases has no other structure of this formula, so none was compared."], "caution": "Some of these results are doubtful; see the notes after them.", "values": {"formation_energy_eV_per_atom": -0.842, "energy_above_hull_meV_per_atom": 109, "cohesive_energy_eV_per_atom": 3.34, "band_gap_eV": 0.0, "states_at_fermi_level_per_eV_per_atom": 0.03, "unenhanced_sommerfeld_coefficient_mJ_per_K2_per_mol_of_atoms": 0.08, "density_g_per_cm3": 4.9, "volume_Å3_per_atom": 24.06, "magnetic_order": "none", "dimensions_of_bonding": 3, "is_polar": false, "nearest_neighbours_Å": {"Ga–As": 2.39, "Mg–As": 2.77, "Sr–As": 3.23}, "neighbours": {"Sr": "7 As at 3.23 to 3.29 Å", "Mg": "6 As (4 at 2.77 and 2 at 3.21 Å) [MgAs₆ octahedron, uneven bonds]", "Ga": "4 As (1 at 2.39, 2 at 2.51 and 1 at 2.65 Å) [GaAs₄ tetrahedron, uneven bonds, angles 102 to 118°]", "As1": "3 Ga (2 at 2.51 and 1 at 2.65 Å), 1 Mg at 3.21 Å and 3 Sr (1 at 3.27 and 2 at 3.29 Å)", "As2": "1 Ga at 2.39 Å, 2 Mg at 2.77 Å and 4 Sr (2 at 3.23 and 2 at 3.26 Å)"}, "shortest_distances_of_other_pairs_Å": {"Ga–Ga": 3.24, "Mg–Ga": 3.31, "Sr–Sr": 3.65, "Sr–Ga": 3.7, "Sr–Mg": 3.81, "Mg–Mg": 4.0}, "lowest_mixture_of_other_formulas": [{"formula": "Sr3Ga2As4", "space_group": "C2/c", "share_of_atoms": 0.5, "formation_energy_eV_per_atom": -1.056, "structure_is_from": "the Materials Project"}, {"formula": "SrMg2As2", "space_group": "P-3m1", "share_of_atoms": 0.278, "formation_energy_eV_per_atom": -1.161, "structure_is_from": "the Materials Project"}, {"formula": "GaAs", "space_group": "F-43m", "share_of_atoms": 0.222, "formation_energy_eV_per_atom": -0.454, "structure_is_from": "the Materials Project"}], "energy_above_that_mixture_meV_per_atom": 109}, "structure": {"cell": {"a": 15.623, "b": 3.999, "c": 7.334, "beta": 109.05}, "sites": [["Sr", "4i", 0.1217, 0, 0.5429], ["Mg", "2a", 0, 0, 0], ["Ga", "4i", 0.333, 0, 0.0115], ["As", "4i", 0.2157, 0, 0.2039], ["As", "4i", 0.4815, 0, 0.2456]], "relaxed_in": "r²SCAN", "before_relaxation": {"source": "a calculated one from the Alexandria database", "space_group": "C2/m", "cell": {"a": 15.562, "b": 4.151, "c": 7.252, "beta": 109.74}, "sites": [["Sr", "4i", 0.1252, 0, 0.5507], ["Mg", "2a", 0, 0, 0], ["Ga", "4i", 0.3324, 0, 0.0108], ["As", "4i", 0.213, 0, 0.2028], ["As", "4i", 0.4883, 0, 0.2504]]}}, "notes_on_the_results": {"notes": ["The states at the Fermi level are averaged over about 0.1 eV. Its bands overlap so little that this average may be what gives it most of them, so they and the Sommerfeld coefficient are only rough.", "Through its 7 As, Sr shares faces with 3 Sr and 1 Mg, edges with 4 Sr, 1 Mg and 3 Ga, and corners with 6 Mg and 7 Ga. Through its 6 As, Mg shares faces with 2 Sr, edges with 2 Sr, 2 Mg and 4 Ga, and corners with 12 Sr and 2 Ga. Through its 4 As, Ga shares edges with 3 Sr, 2 Mg and 2 Ga, and corners with 7 Sr, 1 Mg and 2 Ga (Ga–As–Ga 106°).", "The formation energy is relative to fcc Sr (ferromagnetic in r²SCAN, unlike the real metal; the moments lower that metal by about 8 meV per Sr atom), hcp Mg, α-Ga and black As (not its usual form).", "No moments survive from a start with parallel spins.", "Any gap is under 0.05 eV, as the valence and conduction bands touch or nearly do.", "Its bands, in r²SCAN, touch or overlap only slightly, and that functional can close a real gap."]}, "run_times": {"relaxation_and_ground_state": ["The learned potential PET-MAD, first guess at the structure, which DFT may not use (9 atoms): 17 s on 4 vCPUs (AMD EPYC).", "r²SCAN single point, 4 runs (9 atoms): from 12 s (60 k-points, light settings) to 36 s (200 k-points) on 4 vCPUs (Intel Xeon), summing to 91 s.", "r²SCAN relaxation (9 atoms, 200 k-points, 7 steps): 19 s on 16 vCPUs (Intel Xeon).", "r²SCAN single point with band energies (9 atoms, 120 k-points, bands at 198 k-points): 15 s on 16 vCPUs (Intel Xeon).", "r²SCAN single point with band energies, 2 runs (9 atoms, 120 k-points): 22 s (bands at 15 k-points) and 25 s (bands at 33 k-points) on 4 vCPUs (Intel Xeon).", "Together these used 19 vCPU-minutes."]}}